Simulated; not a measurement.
{"step": "Co(tmeda)Cl* → Co(tmeda)* + Cl*", "abbreviations": {"tmeda": "tetramethylethylenediamine, C6H16N2"}, "face": "CoSi(100)", "about": "Part of a network of reactions for the thermal atomic layer deposition of CoSi on itself. The slab was cut from the crystal at rev-vdW-DF2's lattice (a = 4.419 Å), and is 7.5 Å thick, with its lowest 50% of atoms held and Co and Si outermost. In rev-vdW-DF2 it had the lowest surface energy, by only 1 to 3%, of 29 endings of 6 low-index faces that aren't polar, each in its smallest cell, at chemical potentials midway between those of the film's equilibria with its two neighbouring solids. In rev-vdW-DF2's tests of this slab with Cl, CO and an adatom, a finer k-mesh than the energies' moved an energy of adsorption by up to 0.008 eV (0.5%), a wider cell (where the site was the same) by 0.005 eV (0.3%), and more held layers by 0.01 eV (0.7%), where the percentages are of those energies' mean size. The clean slab has no moment in rev-vdW-DF2, but r²SCAN+rVV10 has a magnetic state that is 20 meV an atom lower, which isn't used.", "method": "Plane-wave PAW DFT in our DFT code. rev-vdW-DF2 made the structures and vibrations, from starts that learned potentials proposed, and r²SCAN+rVV10, optB88-vdW and RPBE are single points on those structures. optB88-vdW is close kin to rev-vdW-DF2, so their agreement shows little, and RPBE has no dispersion, so it binds large fragments too weakly. A star marks what is adsorbed. Each fragment is alone in its cell on a clean face, where a film that grows is crowded and rough. Energies are electronic, with no zero-point energy unless they say so. The slab is Co64Si64, with its lowest 64 atoms held, in a cell of 1.56 nm² by 25 Å, with a dipole correction. Its k-mesh is 2×2 shifted for structures and 2×2 shifted for energies, which are extrapolated from a Gaussian smearing of 0.2 eV. Each energy had a search for lower electronic states. rev-vdW-DF2's also tested for a magnet, and the other methods have spin only where it found one. Wavenumbers are with the slab held still, so by the reduced mass the stretch of a bond to one of its atoms is too low, by up to about half where that atom is much the lighter. Reactants and products are each at their lowest found, and apart, from runs that aren't among those timed here. Atoms count as bonded within 1.22 times the sum of their covalent radii plus 0.1 Å, and hollows of different stacking aren't told apart.", "search": "The learned potential PET-MAD began 18 scans and 40 guesses with the bonds half made, and refined the lowest, which it also tried at 24 other places. Another learned potential climbed from 32 copies of the lowest tops. A second search began from a low pose of Co(tmeda)Cl* that DFT had relaxed, and DFT also tried pulling that apart. DFT tried 3 of the lowest paths, and a lower one may exist. Moves between sites and conformers are taken to be faster than the step. One calculator jumped between all these structures, which is the likely cause of any warning on its trajectory's energy.", "known_errors": ["Against 15 barriers of small molecules on Ru, Rh, Ir and NiAl, derived from measurements (three are those of functionals that match molecular beams, one of them RPBE), the mean absolute error was 0.41 eV (46% of the mean size) in rev-vdW-DF2, 0.50 (55%) in r²SCAN+rVV10, 0.35 (39%) in optB88-vdW and 0.16 (18%) in RPBE. On average rev-vdW-DF2 put the 7 from the gas 0.56 eV (77%) too low, the 5 splittings on the surface 0.29 eV (31%) too low and the 3 recombinations 0.28 eV (22%) too high. In rev-vdW-DF2, 29 differences between them of over 0.2 eV (0.87 on average) were 58% off, and 86% had the right sign. So rev-vdW-DF2 missed our pass mark (0.2 eV and 25%, with differences under 50% off and 85% right in sign). RPBE met it. Trends between faces are barely tested. No measured case had a halogen, a precursor or a large ligand, or was on Mo or a silicide.", "In all 26 whole reactions that were checked against tabulated enthalpies (of metal halides, carbonyls and RuO₄), all four methods put the way from the gaseous precursor to the film too far uphill, by a mean 1.6 to 1.9 eV a molecule (47% to 57% of the mean size). Their spread doesn't show this error, and how it's shared among the steps is unknown.", "A random 162 steps were searched again on PET-MAD alone, about three times as hard and from another seed. In rev-vdW-DF2 its top was over 0.1 eV lower (about 14% of a typical barrier) in 24, and that much higher in 11. Only 10 of the lower ones were converged saddles that lead to the products, and those were at most 0.5 eV lower.", "As a test of the program alone, VASP made r²SCAN+rVV10 single points on the same structures for 1099 steps of smaller fragments without spin. Its barriers differed from our DFT code's by a mean 0.004 eV (0.6% of their mean size), and by at most 0.03."], "outcome": "The top is a saddle that was converged on DFT's forces, with a negative curvature along its mode. DFT relaxations from its two sides gave the structures before and after it. Those could stop at 0.05 eV/Å, so either may be a shelf and no true minimum.", "top_above_the_reactants_eV": {"rev-vdW-DF2": 0.4, "r²SCAN+rVV10": 0.45, "optB88-vdW": 0.37, "RPBE": 0.33, "range": "0.12 eV, 31% of their mean size (0.08 eV without RPBE)"}, "reaction_energy_eV": {"rev-vdW-DF2": 0.52, "r²SCAN+rVV10": 0.57, "optB88-vdW": 0.53, "RPBE": 0.33, "range": "0.24 eV, 49% of their mean size (0.05 eV without RPBE)", "signs": "agree"}, "rates": {"about": "By transition-state theory, at kT/h over the highest in free energy of the top and the two sides, with no tunnelling, diffusion or count of equivalent paths. Where two fragments meet, a constant is per site, and is to be multiplied by both coverages. The adsorbate's atoms vibrate harmonically on a rigid slab, with imaginary modes and those under 50 cm⁻¹ raised to that, which understates the entropy of what is loosely bound.", "°C": [200, 300, 400], "forward": {"rev-vdW-DF2_zero_point_change_to_the_top_eV": -0.05, "rev-vdW-DF2_prefactor_over_the_top_at_300_°C_per_s": "1.2e+13", "log10_rate_constant_per_s": {"rev-vdW-DF2": [9.1, 10.0, 10.5], "r²SCAN+rVV10": [8.6, 9.6, 10.1], "optB88-vdW": [8.9, 9.9, 10.6], "RPBE": [10.1, 10.6, 11.0], "range": [1.5, 1.0, 0.9], "range_without_RPBE": [0.5, 0.4, 0.5]}}, "backward": {"rev-vdW-DF2_zero_point_change_to_the_top_eV": 0.01, "rev-vdW-DF2_prefactor_over_the_top_at_300_°C_per_s": "1.3e+12", "log10_rate_constant_per_s": {"rev-vdW-DF2": [13.0, 13.1, 12.9], "r²SCAN+rVV10": [13.0, 13.0, 12.9], "optB88-vdW": [13.0, 13.1, 13.1], "RPBE": [12.0, 12.0, 12.0], "range": [1.0, 1.1, 1.1], "range_without_RPBE": [0.0, 0.1, 0.2]}}}, "in_rev-vdW-DF2": {"apart": {"Co(tmeda)Cl*": "Co to 2 Co and 2 Si; N to 1 Co; Cl to 1 Co", "Co(tmeda)*": "Co to 2 Co and 2 Si", "Cl*": "Cl to 1 Co and 1 Si"}, "along_the_path": {"before": {"eV_against_the_top_on_the_structures_mesh": -0.12, "parting_Co1–Cl26_Å": 2.46, "bonded": "Co to 2 Co and 2 Si; Cl to 1 Co"}, "top": {"eV_against_the_top_on_the_structures_mesh": 0.0, "parting_Co1–Cl26_Å": 3.52, "bonded": "Co to 2 Co and 2 Si; Cl to 1 Co"}, "after": {"eV_against_the_top_on_the_structures_mesh": -0.05, "parting_Co1–Cl26_Å": 3.88, "bonded": "Co to 2 Co and 2 Si; Cl to 1 Co and 1 Si"}}, "at_the_top": {"bonds_to_the_slab_Å": {"Co1–Si(s)": [2.16, 2.28], "Co1–Co(s)": [2.64, 2.68], "Cl26–Co(s)": [2.29]}, "own_bonds_Å": {"Co1–N6": 2.21, "C2–N6": 1.48, "N6–C7": 1.48, "N6–C11": 1.48, "C11–C14": 1.51, "Co1–N17": 2.08, "C14–N17": 1.49, "N17–C18": 1.48, "N17–C22": 1.49}, "bader_charge_e": -0.4, "bader_charges_e": {"Co1": 0.05, "C2": 0.28, "N6": -0.93, "C7": 0.28, "C11": 0.3, "C14": 0.3, "N17": -0.93, "C18": 0.27, "C22": 0.27, "Cl26": -0.6}, "work_function_eV": {"clean": 4.79, "with_it": 3.67}, "d_band_centre_of_the_bonded_atoms_when_clean_eV": -1.15, "largest_move_of_a_slab_atom_Å": 0.16, "wavenumbers_cm-1": "28i 53 63 78 98 109 125 135 175 191 194 218 220 241 251 261 278 308 323 360 378 402 443 453 468 490 588 765 787 917 934 974 987 990 1019 1050 1068 1075 1101 1134 1158 1186 1210 1215 1260 1266 1331 1356 1373 1381 1395 1404 1410 1414 1421 1424 1431 1436 1443 1449 1456 1461 2731 2868 2883 2885 2892 2895 2913 2922 2984 2990 2997 3006 3020 3036 3040 3052", "structure_Å": "Co1 0.00 0.00 1.35; C2 -1.85 1.78 2.99; H3 -2.41 2.01 3.92; H4 -0.96 2.42 2.94; H5 -2.48 2.02 2.13; N6 -1.49 0.34 2.95; C7 -2.76 -0.41 2.99; H8 -3.30 -0.20 3.93; H9 -2.56 -1.49 2.90; H10 -3.41 -0.08 2.15; C11 -0.74 -0.02 4.17; H12 -1.28 0.34 5.07; H13 -0.70 -1.12 4.22; C14 0.65 0.57 4.13; H15 1.22 0.32 5.04; H16 0.60 1.66 4.06; N17 1.36 0.06 2.93; C18 2.51 0.95 2.66; H19 3.09 0.57 1.78; H20 3.23 0.94 3.50; H21 2.17 1.97 2.47; C22 1.87 -1.31 3.21; H23 2.54 -1.28 4.10; H24 1.04 -2.00 3.38; H25 2.44 -1.67 2.35; Cl26 -0.86 -3.29 2.25; Co(s) -1.55 -0.01 -0.83; Si(s) 0.59 -0.99 -0.62; Si(s) 0.02 1.73 0.07; Co(s) 2.19 0.57 0.01; Co(s) -0.96 -2.54 0.09"}}, "notes": ["Whatever has over nine atoms other than H is in a wider cell than the rest. Each energy is taken against its own cell's clean slab.", "In rev-vdW-DF2, r²SCAN+rVV10, optB88-vdW the top lies below the reactants or the products, so the barrier is only the rise to the higher of those."], "run_times": ["a search for a fragment's poses with the learned potential PET-MAD (154 atoms): 1,525 s on 16 vCPUs (Intel Xeon).", "a search for a step's saddles with the learned potential PET-MAD, 2 runs (154 atoms): 1,414 to 2,152 s each on 16 vCPUs (AMD EPYC, Intel Xeon).", "rev-vdW-DF2 search for a saddle and its ends in our DFT code, with the learned potential PET-MAD choosing the steps, 3 runs (154 atoms): 1,884 to 8,808 s each on 16 vCPUs (AMD EPYC, Intel Xeon).", "rev-vdW-DF2 relaxation of a slab in our DFT code (128 atoms): 64 s on 16 vCPUs (AMD EPYC).", "rev-vdW-DF2 single point on a slab in our DFT code, with a search for lower electronic states, 3 runs (128 to 154 atoms): 55 to 2,902 s each on 16 vCPUs (AMD EPYC).", "r²SCAN+rVV10 single point on a slab in our DFT code, with a search for lower electronic states, 2 runs (128 to 154 atoms): 196 to 326 s each on 16 vCPUs (AMD EPYC).", "optB88-vdW single point on a slab in our DFT code, with a search for lower electronic states, 2 runs (128 to 154 atoms): 63 to 103 s each on 16 vCPUs (AMD EPYC).", "RPBE single point on a slab in our DFT code, with a search for lower electronic states, 2 runs (128 to 154 atoms): 44 to 78 s each on 16 vCPUs (AMD EPYC).", "searches for saddles and their ends with a learned potential, and not DFT (154 atoms): 26 s on one shared H100.", "rev-vdW-DF2 force constants of an adsorbate by finite differences in our DFT code, 5 runs (154 atoms): 1,219 to 1,422 s each on 16 vCPUs (AMD EPYC)."]}